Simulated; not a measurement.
{"formula": "SnB4S7", "space_group": "Pmn2_1", "property": "elastic stiffness", "method": {"name": "r²SCAN, from the stresses under strains of about 1% with the atoms relaxed, at 0 K", "program": "dft", "known_error": "In our tests of r²SCAN on semiconductors and insulators without moments, the bulk modulus was typically 6% from the measured one (167 crystals), and the shear modulus 4%, mostly too high (57)."}, "notes": ["The constants are the independent ones, in Voigt's notation, with x along a and y in the plane of a and b.", "The first three moduli are a polycrystal's, as Hill's means of Reuss's and Voigt's bounds, and they give the sound speeds and the Debye temperature. The hydrostatic bulk modulus is a single crystal's, in the limit of zero pressure. The minimum conductivity is Cahill's estimate of what vibrations alone would carry in the same solid fully disordered, at high temperature, and isn't the crystal's.", "An elastically stable crystal can still have unstable vibrations.", "The values leave out spin–orbit coupling.", "The remaining notes are on the crystal's structure and ground state.", "The gap in r²SCAN is typically 20 to 30% too narrow, by our tests."], "values": {"bulk_modulus_GPa": 59.0, "shear_modulus_GPa": 53.4, "young_modulus_GPa": 123, "poisson_ratio": 0.15, "elastically_stable": true, "elastic_constants_GPa": {"C11": 116, "C12": 30.4, "C13": 18.7, "C22": 152, "C23": 9.2, "C33": 149, "C44": 42.0, "C55": 51.0, "C66": 59.1}, "density_g_per_cm3": 3.28, "hydrostatic_bulk_modulus_GPa": 58.8, "bulk_modulus_bounds_GPa": [58.8, 59.2], "shear_modulus_bounds_GPa": [52.5, 54.3], "universal_anisotropy_index": 0.18, "bulk_over_shear_modulus": 1.11, "young_moduli_along_x_y_z_GPa": [108, 144, 145], "linear_compressibilities_along_x_y_z_per_TPa": [6.43, 4.96, 5.61], "longitudinal_sound_speed_km_per_s": 6.3, "transverse_sound_speed_km_per_s": 4.03, "mean_sound_speed_km_per_s": 4.43, "debye_temperature_K": 520, "minimum_lattice_thermal_conductivity_W_per_m_K": 1.2}, "structure": {"cell": {"a": 13.354, "b": 5.501, "c": 5.324}, "sites": [["Sn", "2a", 0, 0.1231, 0], ["B", "4b", 0.1255, 0.6624, 0.2742], ["B", "4b", 0.2485, 0.1706, 0.2949], ["S", "2a", 0, 0.8109, 0.3895], ["S", "4b", 0.1277, 0.3321, 0.3823], ["S", "4b", 0.128, 0.7092, 0.9178], ["S", "4b", 0.2388, 0.8371, 0.4182]], "relaxed_in": "r²SCAN", "starting_structure": "a calculated one from the Alexandria database"}, "ground_state": {"method": "r²SCAN", "program": "dft", "energy_above_hull_meV_per_atom": 16, "magnetic_order": "none"}, "run_times": {"this_property": ["r²SCAN relaxation in a fixed cell for the elastic constants, 7 runs (24 atoms, 60 k-points): from 18 s (1 step) to 44 s (6 steps) on 16 vCPUs (AMD EPYC), summing to 4.0 min."]}}